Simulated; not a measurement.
{"formula": "BaAsF5", "space_group": "P-1", "property": "relaxed structure and formation energy", "method": {"name": "r²SCAN", "program": "dft", "known_error": "On oxides and halides in our tests, it missed measured formation enthalpies by 0.07 eV per atom and volumes by 1% on average. Its competing phases and elements may have used any of our builds. Put on one zero, their energies agreed within 0.13 meV per atom in nine of ten, but about one magnetic run in fifty ended in another state."}, "notes": ["A learned potential took the relaxation's first steps, and DFT finished it. No distortion of lower symmetry was looked for, except any that an order of spins or orbitals brings, so the crystal may be unstable against one.", "The hull is built from a list of measured and predicted phases of these elements, in the same method. Most of those were relaxed by a learned potential and then loosely by DFT, which in a few left the potential's cell as it was.", "A label such as F1 counts that element's sites, in the structure's order.", "The formation energy is relative to bcc Ba, black As (not its usual form) and F₂ molecules.", "The gap of a halide in r²SCAN is typically 25 to 35% too narrow, by our tests."], "structure": {"cell": {"a": 4.587, "b": 6.044, "c": 8.267, "alpha": 91.64, "beta": 103.64, "gamma": 90.13}, "sites": [["Ba", "2i", 0.1918, 0.2631, 0.3563], ["As", "2i", 0.323, 0.2186, 0.8441], ["F", "2i", 0.0596, 0.7401, 0.2565], ["F", "2i", 0.221, 0.956, 0.912], ["F", "2i", 0.2481, 0.3443, 0.0348], ["F", "2i", 0.3043, 0.5229, 0.6239], ["F", "2i", 0.3115, 0.0141, 0.6251]], "relaxed_in": "r²SCAN", "before_relaxation": {"source": "a guess, made by putting other elements into another crystal's structure, and relaxing or resizing it with learned potentials", "space_group": "P-1", "cell": {"a": 4.596, "b": 5.994, "c": 8.24, "alpha": 91.08, "beta": 103.77, "gamma": 90.27}, "sites": [["Ba", "2i", 0.1891, 0.2621, 0.3557], ["As", "2i", 0.3236, 0.2199, 0.8451], ["F", "2i", 0.0629, 0.7417, 0.2548], ["F", "2i", 0.2205, 0.9539, 0.9164], ["F", "2i", 0.2519, 0.3489, 0.0365], ["F", "2i", 0.3059, 0.5199, 0.6258], ["F", "2i", 0.3119, 0.0128, 0.6269]]}}, "values": {"formation_energy_eV_per_atom": -3.094, "energy_above_hull_meV_per_atom": 0, "cohesive_energy_eV_per_atom": 4.42, "band_gap_eV": 5.92, "gap_is_direct": false, "least_direct_gap_eV": 6.01, "density_g_per_cm3": 4.58, "volume_Å3_per_atom": 15.9, "magnetic_order": "none", "dimensions_of_bonding": 3, "is_polar": false, "nearest_neighbours_Å": {"As–F": 1.78, "Ba–F": 2.61}, "neighbours": {"Ba": "10 F at 2.61 to 3.26 Å [1 more F at 3.65 Å]", "As": "4 F (3 at 1.78 to 1.84 and 1 at 2.15 Å)", "F1": "1 As at 1.78 Å and 2 Ba at 3.04 and 3.26 Å", "F2 and F3": "1 As at 1.80 to 1.84 Å and 1 Ba at 2.79 to 2.85 Å", "F4": "1 As at 2.61 Å and 3 Ba (1 at 2.61, 1 at 2.62 and 1 at 2.66 Å)", "F5": "1 As at 2.15 Å and 3 Ba (1 at 2.67, 1 at 2.81 and 1 at 2.89 Å)"}, "lowest_mixture_of_other_formulas": [{"formula": "AsF3", "space_group": "Pna2_1", "share_of_atoms": 0.571, "formation_energy_eV_per_atom": -2.271, "structure_is_from": "the Materials Project"}, {"formula": "BaF2", "space_group": "Fm-3m", "share_of_atoms": 0.429, "formation_energy_eV_per_atom": -4.183, "structure_is_from": "the Materials Project"}], "energy_above_that_mixture_meV_per_atom": -4}, "notes_on_the_results": {"notes": ["Through its 10 F, Ba shares a face with 1 As, edges with 6 Ba, and corners with 2 Ba and 4 As. Through its 4 F, As shares a face with 1 Ba, and corners with 4 Ba.", "Another structure of this formula, one built by analogy with a form of BaSbF₅, in space group Pbcm, lies 3 meV per atom above the crystal, which counts as a tie, and its volume is about 7% larger.", "The relaxed crystal is itself among the listed phases, one built by analogy with a form of BaYF₅.", "No moments survive from a start with parallel spins.", "The band gap is indirect, from the zone-boundary point k = (0.5, 0.5, −0.5) to the zone-boundary point k = (0, 0.5, −0.5). The least direct gap lies at a point near k = (0.42, 0.38, −0.42). Here k is in the reciprocal axes of the conventional cell."]}, "run_times": {"relaxation_and_ground_state": ["The learned potential PET-MAD, first guess at the structure, which DFT may not use (14 atoms): 12 s on 4 vCPUs (Intel Xeon).", "r²SCAN single point (14 atoms, 40 k-points, spin-polarised): 21 s on 4 vCPUs (AMD EPYC).", "r²SCAN single point (14 atoms, 168 k-points): 9 s on 16 vCPUs (AMD EPYC).", "r²SCAN relaxation (14 atoms, 40 k-points, 9 steps): 10 s on 16 vCPUs (AMD EPYC).", "r²SCAN single point with band energies, 2 runs (14 atoms, 40 k-points): 8 s (bands at 51 k-points) and 16 s (bands at 146 k-points) on 16 vCPUs (AMD EPYC).", "r²SCAN single point with band energies (14 atoms, 40 k-points, bands at 30 k-points): 16 s on 4 vCPUs (AMD EPYC).", "Together these used 15 vCPU-minutes."]}}